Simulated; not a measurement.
{"property": "binding of a point defect to a dislocation", "host": "GaN", "host_structure": "wurtzite", "dislocation": "perfect basal screw dislocation", "burgers_vector": "1/3⟨11-20⟩, 3.18 Å long", "line": "⟨11-20⟩", "form": "shuffle set, in the middle of a six-membered ring (rings as seen along the line)", "defect": "S in place of N", "series": ["Substitutes for N, and its vacancy, at the perfect basal screw dislocation (shuffle set) in GaN, by defect", "S in place of N at the dislocations of GaN, by dislocation"], "definition": "The defect's energy in the perfect crystal less that at its best place found at the core, each over the same cell without it, so that a positive value means attraction. The defect is defined by the atoms added and removed, and may take any shape. The main value has the Fermi level at the middle of each method's own gap, and on each side the charge that HSE06 makes stable there, among those found. The cores' own bands keep their filling.", "cell": "A periodic cell of 576 atoms, 12.7 Å long along the line, has two straight dislocations of opposite sign. Each lies 16 Å from the nearest other, and the cell was strained to cancel its mean stress, except along the line. They were begun undissociated, and the cell is too small for widely split partials. One dislocation takes the defect.", "method": "Plane-wave PAW DFT in our DFT code, at 0 K, with no vibrations or spin–orbit coupling. Every run has a cutoff of 330 eV (the middle of its fade, and below the program's default for many elements) and Gaussian smearing of 0.01 eV. r²SCAN relaxed the structures, at its own lattice. The values in HSE06 and a dielectric-dependent r²SCAN hybrid (18.4% exact exchange, which is 1/ε∞ in r²SCAN) are single points on those. Each supercell's energy follows our DFT code's search for lower electronic states, magnetic ones included. The reference is a perfect supercell of 576 atoms with the same length along the line. Forces are under 0.02 eV/Å, at the k-point (¼, ¼, ¼). Charged cells have Kumagai and Oba's correction, with r²SCAN's static permittivity (a mean of 9.9), and the two cells are aligned by the potential at the atoms farthest from the cores. A charge counts only where our own test finds its carriers bound to the defect, and not spread through the cell or along a core. A carrier that only a hybrid's own relaxation would trap is missed.", "search": "At the core the learned potential PET-MAD made 58 relaxations, from unlike sites and from random leaps. At each charge of the main search another learned potential relaxed 35 starts. DFT relaxed 7 structures: the lowest of those and some sites picked for their strain or bonding, and at other charges its own lowest. The perfect crystal was searched likewise, with 3 in DFT.", "known_errors": "This kind of calculation missed its small check against measurements. In Si, r²SCAN binds neutral O 44% and neutral B 90% more strongly than measured, and neutral Au 53% more weakly, though measurements average over sites. A weaker check of sites, mostly against images of nitride alloys, passed with 9 of 10: in eight cases in GaN, AlN and diamond (four from one experiment) r²SCAN puts the solute on the observed side of the core, as its size alone would, and in GaN it picks the dislocation that gathers more Al, but not the one that gathers more Mg. Binding energies in other hosts, and the charge levels, are unchecked. In 15 repeats, a cell with 1.8 times the atoms changed r²SCAN's binding by 0.025 eV (3%) on average, and by up to 0.08 eV (20%) for a charged dopant in GaAs. In 5, a longer line changed it by 0.016 eV (1%) on average. In 29 random cases, two searches from different seeds, one twice as wide and neither with exchanges of atoms, gave main values within 0.05 eV in 25. For a vacancy and an interstitial in SiC they differed by 0.6 and 0.7 eV (19 and 66%). In 6 cases the energy at some charge differed by over 0.1 eV, so the other charges and the levels are less sure. On 67 bindings in 14 semiconductors, r²SCAN in VASP differed by 0.024 eV (2%) on average, and at most by 0.18 eV (43%), for Cu in InP. That leaves out five in which VASP ended in another spin state, and those in which it gave no value. In 58 tests of r²SCAN, PBEsol and RPBE on small cells, these settings gave forces within 0.5% of those at 600 eV with the default cores.", "charge": {"at_the_core": 1, "in_the_perfect_crystal": 1}, "binding_energy_eV": {"r²SCAN": 0.93, "HSE06": 0.98, "dielectric-dependent r²SCAN hybrid": 0.98}, "agreement": "All find attraction. They span 0.05 eV, or 5% of their mean size.", "by_charge": {"+1": {"r²SCAN at the core": "4 Ga at 2.30–2.37 Å, 0.0 μB", "r²SCAN in the perfect crystal": "4 Ga at 2.25–2.27 Å, 0.0 μB", "binding_eV": {"r²SCAN": 0.93, "HSE06": 0.98}}, "0": {"r²SCAN at the core": "leaves electrons in a band", "r²SCAN in the perfect crystal": "leaves electrons in a band"}, "−1": {"r²SCAN at the core": "not calculated", "r²SCAN in the perfect crystal": "leaves electrons in a band"}}, "charge_levels": {"about": "Transitions between the charges that count, in eV above the perfect crystal's valence edge, so with no shallow, hydrogen-like ones. HSE06 has only the charges that r²SCAN makes stable in or near its gap, at the core or in the crystal. The core's are given only within the window in which the clean core stays neutral, as judged by the clean array's bands and by opening a bond to trap two carriers, with like trials of one. Here it's narrowed by a deeper trap, which separate runs found by relaxing a guest's charged form without the guest.", "r²SCAN": {"crystal's_gap": 2.37, "in_the_perfect_crystal": "none found", "window": [0.16, 2.15], "at_the_core": "none found", "binding_eV_with_the_Fermi_level_at_the_window's_ends": [0.93, 0.93]}, "HSE06": {"crystal's_gap": 3.21, "in_the_perfect_crystal": "none found", "window": [0.24, 2.98], "at_the_core": "none found", "binding_eV_with_the_Fermi_level_at_the_window's_ends": [0.98, 0.98]}}, "by_place": {"about": "r²SCAN's binding at each unlike place that it relaxed, with the charge +1 there and in the perfect crystal.", "columns": ["x from the core's middle (Å)", "y", "the clean site's volume (% over the crystal's)", "nearest atoms", "binding (eV)"], "rows": [[0.9, 1.1, 3.2, "4 Ga at 2.30–2.37 Å", 0.93], [-0.7, -1.4, 2.6, "4 Ga at 2.23–2.44 Å", 0.83], [-1.8, 1.0, 0.4, "4 Ga at 2.24–2.42 Å", 0.64], [2.0, -1.4, -1.8, "4 Ga at 2.24–2.34 Å", 0.44], [-9.1, -6.7, -0.1, "4 Ga at 2.25–2.27 Å", 0.02, "between the dislocations"]]}, "structures_in_r²SCAN": {"about": "Of the main states. Atoms are given in Å from the guest, with z along the line, and at the core y normal to (0001). The crystal's nearest neighbours are 1.95 Å apart. A Löwdin charge depends on its basis, and suits only a comparison of the two places.", "clean_core": {"period_ang": 3.18, "in_6.37_ang_of_line": {"rings_of_3_4_5_or_7_atoms": {}, "atoms_without_their_four_usual_neighbours": {}}, "shortest_and_longest_bonds_ang": {"Ga–N": [1.9, 2.14]}, "least_and_greatest_bond_angle_deg": [91, 130]}, "at_the_core": {"ang_from_the_core's_middle": 1.4, "clean_site's_Voronoi_volume_percent_over_the_crystal's": 3.2, "clean_site's_neighbours": {"Ga": 4}, "electron's_potential_energy_at_the_clean_site_over_the_far_atoms'_eV": 0.04, "nearest_atoms": "4 Ga at 2.30–2.37 Å", "ang_off_its_site": 0.04, "host_atoms_that_moved_over_0.3_bonds": 0, "Lowdin_charge_e": -0.13, "moment_added_to_the_cell_muB": 0.0, "charge_correction_eV": 0.09, "atoms": ["S 0.00 0.00 0.00", "Ga 1.13 0.77 1.85", "Ga 1.16 0.75 -1.85", "Ga -2.06 0.77 0.84", "Ga 0.10 -2.22 -0.83", "N -2.82 0.01 -0.74", "N 1.08 -2.61 0.84", "Ga -1.75 0.68 -2.48", "Ga 0.08 -1.93 2.44", "N 1.05 2.63 -1.38", "N 2.87 0.03 1.46", "N 0.04 0.02 -3.25", "N 0.03 0.02 3.25", "Ga 0.08 3.24 0.29", "N -1.78 2.66 0.67", "Ga -2.71 -1.89 -0.07", "N 2.91 0.02 -1.79", "N 1.04 2.67 1.87", "N -1.70 -2.59 -1.52", "N -1.68 -2.53 1.68"]}, "in_the_perfect_crystal": {"nearest_atoms": "4 Ga at 2.25–2.27 Å", "ang_off_its_site": 0.03, "host_atoms_that_moved_over_0.3_bonds": 0, "Lowdin_charge_e": -0.09, "moment_added_to_the_cell_muB": 0.0, "charge_correction_eV": 0.09, "atoms": ["S 0.00 0.00 0.00", "Ga 1.07 0.77 -1.83", "Ga 1.07 0.77 1.83", "Ga -2.12 0.77 0.00", "Ga 0.00 -2.27 0.00", "N -1.87 -2.62 0.00", "N 0.94 -2.63 1.62", "N 0.94 -2.63 -1.62", "N 0.00 0.02 -3.23", "N 0.00 0.02 3.23", "N -2.81 0.02 -1.62", "N -2.81 0.02 1.62", "N 2.81 0.02 -1.62", "N 2.81 0.02 1.62", "Ga 0.00 3.25 0.00", "N -1.87 2.66 0.00", "N 0.94 2.66 1.62", "N 0.94 2.66 -1.62"]}}, "run_times": ["r²SCAN relaxation of the host alone in the dipole's cell, with a search for lower electronic states, in our DFT code (576 atoms): 417 s on 32 vCPUs (AMD EPYC).", "a search of a defect's sites and shapes, with the learned potential PET-MAD, 2 runs (576 atoms): 254 to 268 s each on 16 vCPUs (AMD EPYC, Intel Xeon).", "r²SCAN relaxation of the defect in the dipole's cell, with a search for lower electronic states, in our DFT code, 7 runs (576 atoms): 29 to 59 s each on one H100.", "relaxations with a learned potential, and not DFT, 6 runs (576 atoms): 5 to 10 s each on one shared H100.", "HSE06 single point of the defect in the dipole's cell, with a search for lower electronic states, in our DFT code (576 atoms): 65 s on one H100.", "HSE06 single point of the host alone in the dipole's cell, with a search for lower electronic states, in our DFT code (576 atoms): 57 s on one H200.", "r²SCAN relaxation of carriers that the clean core traps, in the dipole's cell, with a search for lower electronic states, in our DFT code, 4 runs (576 atoms): 450 to 2,179 s each on 32 vCPUs (AMD EPYC, Intel Xeon).", "dielectric-dependent r²SCAN hybrid single point of the defect in the dipole's cell, with a search for lower electronic states, in our DFT code (576 atoms): 77 s on one H100.", "dielectric-dependent r²SCAN hybrid single point of the host alone in the dipole's cell, with a search for lower electronic states, in our DFT code (576 atoms): 71 s on one H200.", "r²SCAN relaxation of the host alone in the perfect supercell, with a search for lower electronic states, in our DFT code (576 atoms): 513 s on 32 vCPUs (AMD EPYC).", "r²SCAN relaxation of the defect in the perfect supercell, with a search for lower electronic states, in our DFT code, 3 runs (576 atoms): 30 to 34 s each on one H100.", "HSE06 single point of the defect in the perfect supercell, with a search for lower electronic states, in our DFT code (576 atoms): 84 s on one H100.", "HSE06 single point of the host alone in the perfect supercell, with a search for lower electronic states, in our DFT code (576 atoms): 57 s on one H200.", "dielectric-dependent r²SCAN hybrid single point of the defect in the perfect supercell, with a search for lower electronic states, in our DFT code (576 atoms): 77 s on one H100.", "dielectric-dependent r²SCAN hybrid single point of the host alone in the perfect supercell, with a search for lower electronic states, in our DFT code (576 atoms): 70 s on one H200."]}